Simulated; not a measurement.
{"formula": "Zr6MoZn", "space_group": "I4/mmm", "property": "electric field gradients and quadrupole couplings", "method": {"name": "r²SCAN", "program": "dft", "known_error": "In our tests on 74 crystals, 83 quadrupole couplings of various elements lay typically 10% from the measured ones, and within 25% four times in five, though small ones can be far off."}, "notes": ["The gradients are for atoms at rest. Vzz is the tensor's principal value of largest size. A coupling is the size of eQVzz/h, for the isotope's tabulated quadrupole moment Q (Stone, IAEA, INDC(NDS)-0833, 2021). A site's number counts its element's sites in the structure's order."], "caution": "Some of these results are doubtful; see the notes after them.", "structure": {"cell": {"a": 4.658, "c": 15.372}, "sites": [["Zr", "4e", 0, 0, 0.2476], ["Zr", "8g", 0, 0.5, 0.1103], ["Mo", "2a", 0, 0, 0], ["Zn", "2b", 0, 0, 0.5]], "relaxed_in": "r²SCAN", "starting_structure": "a calculated one from the Alexandria database"}, "values": {"sites": {"Zr1": {"Vzz_1e21_V_per_m2": 0.39, "asymmetry": 0.0, "isotope": "91Zr", "quadrupole_coupling_size_MHz": 1.67, "highest_NQR_line_MHz": 0.501}, "Zr2": {"Vzz_1e21_V_per_m2": -0.24, "asymmetry": 0.72, "isotope": "91Zr", "quadrupole_coupling_size_MHz": 1.02, "highest_NQR_line_MHz": 0.282}, "Mo": {"Vzz_1e21_V_per_m2": -4.14, "asymmetry": 0.0, "isotope": "95Mo", "quadrupole_coupling_size_MHz": 2.2, "highest_NQR_line_MHz": 0.661}, "Zn": {"Vzz_1e21_V_per_m2": -0.02}}}, "ground_state": {"method": "r²SCAN", "program": "dft", "energy_above_hull_meV_per_atom": 38, "magnetic_order": "none"}, "notes_on_the_results": {"notes": ["At Zn, a coarser mesh of k-points changes the gradient by 107%.", "At Zr1, Zr2 and Mo, a coarser mesh of k-points may change the gradient by up to a quarter, or by 0.04 × 10²¹ V/m² where it is small.", "At Zn the asymmetry comes out as 0.00, with Vzz along c, and 67Zn's coupling and highest NQR line as 0.066 and 0.02 MHz. Only Vzz is given as a value, and it shows only that the gradient is near zero, since in a metal so small a one may be mostly the k-mesh's noise."]}, "run_times": {"this_property": ["r²SCAN single point with electric field gradients (8 atoms, 2,700 k-points): 14 s on 16 vCPUs (AMD EPYC).", "r²SCAN single point with electric field gradients (8 atoms, 1,125 k-points): 19 s on 4 vCPUs (AMD EPYC).", "Together these used 5.0 vCPU-minutes."]}}